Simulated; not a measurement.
{"formula": "BaCuInP2", "space_group": "C2/m", "property": "Bader charges", "method": {"name": "r²SCAN, with Bader's analysis of the density", "program": "our DFT code", "known_error": "In our tests on over 100 crystals, our DFT code's and VASP's mean charges of an element differed by 0.01 e in the median, and by about 0.3 e at most, in perchlorates, where our DFT code's match a calculation with all the electrons."}, "notes": ["Sites are numbered by element in the order of the structure's list, and are given only where an element's atoms differ by 0.05 e or more.", "A Bader charge is not an oxidation state: in a salt it's usually smaller, and in an alloy it also counts how the atoms share the space.", "Our own script averages the atoms' charges, and gives any maximum of the density on a bond between two like atoms of a non-metal or metalloid to those atoms."], "caution": "The crystal's structure or ground state is in some doubt; see the notes after the results.", "values": {"mean_charges_e": {"Ba": 1.36, "Cu": 0.23, "In": 0.82, "P": -1.2}, "charges_of_unlike_sites_e": {"P1": -1.3, "P2": -1.1}, "mean_basin_volumes_Å3": {"Ba": 29.1, "Cu": 14.2, "In": 20.6, "P": 29.1}}, "structure": {"cell": {"a": 12.909, "b": 4.181, "c": 9.153, "beta": 98.58}, "sites": [["Ba", "4i", 0.164, 0, 0.1852], ["Cu", "4i", 0.1696, 0, 0.5686], ["In", "4i", 0.4481, 0, 0.315], ["P", "4i", 0.1292, 0, 0.8271], ["P", "4i", 0.3601, 0, 0.5631]], "relaxed_in": "r²SCAN", "starting_structure": "a calculated one from the Alexandria database"}, "ground_state": {"method": "r²SCAN", "program": "our DFT code", "energy_above_hull_meV_per_atom": 63, "magnetic_order": "none"}, "notes_on_the_results": {"notes": ["The remaining notes are on the crystal's structure and ground state.", "In r²SCAN, a gap as narrow as this crystal's is often half the real one, or less."]}, "run_times": {"this_property": ["Our DFT code, r²SCAN single point with Bader charges (10 atoms, 162 k-points): 26 s on 4 vCPUs (AMD EPYC)."]}}